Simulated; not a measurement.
{"title": "On bare amorphous HfO₂, SiCl₄ converts the oxide: one Hf atom leaves with Cl ligands, and the rest of the reagent stays", "sort": "conversion", "process": "A model of a step in thermal atomic layer etching. Materials and reagents are varied systematically, so this pair needn't be a known or workable etch.", "surface": "bare amorphous HfO₂. The reacting atom is one of the top Hf atoms, chosen for its low coordination. It starts with 5 O as neighbours.", "notation": "Each energy is that of its equation's right side less the left, so it's negative where energy is released. What isn't in square brackets is a gas.", "series": [{"series": "On oxides, SiCl₄ converts the oxide: a metal atom leaves with Cl ligands, and the rest of the reagent stays", "what_changes": "the surface", "here": "bare amorphous HfO₂"}, {"series": "On bare amorphous HfO₂, a reagent converts the oxide: one Hf atom leaves with Cl ligands, and the rest of the reagent stays", "what_changes": "the reagent", "here": "SiCl₄"}, {"series": "On bare amorphous HfO₂, MCl₄ converts the oxide: one Hf atom leaves with Cl ligands, and the rest of the reagent stays", "what_changes": "the central atom M", "here": "Si"}], "method": {"slab": "The slab was cut from a glass that the learned potential PET-MAD-S 1.6 quenched from the melt, and that r²SCAN+rVV10 relaxed to zero stress. Its lower part is held, and carries three split water molecules. That potential placed the water, and annealed the slab, and r²SCAN+rVV10 then chose among several forms. For this record DFT relaxed all but the 49 held atoms of the slab's 93 (Hf₂₈H₆O₅₉), in a periodic cell of 11.05 by 10.82 Å at 92° (1.19 nm²) that is 30 Å high.", "dft": "Plane-wave PAW DFT in our DFT code, with a cutoff of 570 eV (around which the plane waves fade out), the Γ point alone, Gaussian smearing of 0.02 eV and a dipole correction. Each gas is one molecule in a box, at the same cutoff. Structures were converged on r²SCAN+rVV10's own forces, to 0.03 eV/Å unless a doubt says otherwise, by our optimiser, in which a learned potential only chooses the next point. Each energy is then a single point with a search for lower electronic states, magnetic ones included. The values in HSE06-D3(BJ), rev-vdW-DF2, RPBE and ωB97M-V are such single points on r²SCAN+rVV10's structures, and not those methods' own minima or saddles. RPBE has no dispersion term, so can put a state that dispersion binds, as it does a large adsorbed molecule, far too high.", "search": "Each changed surface was searched with the potential PET-MAD-S 1.6, learned from r²SCAN without spin, with D3(BJ) added, in 480 relaxations from random starts, short hot dynamics, ligands placed anew and hops of anions. Only forms in which every ligand is whole and bonded to some metal atom or the new centre, and no other metal atom has moved by over 1.6 Å, were counted. Those counts include a deeper search, from new starts and with more moves of anions, for the surface with 1 Si in place of its Hf atom. Molecules' shapes and spins were searched with the learned potential OrbMol-v2. DFT relaxed the lowest one or few of each, and its own lowest is given. A lower form may exist."}, "known_errors": ["This sort of step hasn't been checked against measurements on surfaces.", "A search with twice the effort and another seed led DFT to a form of one of the changed surfaces over 0.1 eV lower in 11 of 46 repeated cases (by up to 1.33 eV). Those repeats were made without any deeper search. On halides, slabs with 1.5 to 2.1 times the atoms changed 12 cases' energies by 0.076 eV on average (2.1% of their mean size), and by at most 0.22. VASP, on the same structures and where it found the same total moments, changed 26 cases' energies by 0.035 eV on average (1.3% of their mean size), and by at most 0.18. A finer k-mesh changed 24 cases' energies by 0.007 eV on average (0.2% of their mean size), and by at most 0.08.", "With two or more ligands on the atom, one search alone can miss a far lower form. ", "Molecules and crystals passed our check of the changes between like cases, against measured or tabulated enthalpies, which include the vibrations that these energies lack. r²SCAN+rVV10's mean errors, with their shares of the enthalpies' mean size, were 0.17 eV (5%) for 19 sublimations of halides, 0.10 eV (9%) for 13 gaseous dimers and adducts, 0.31 eV (33%) for 9 gas reactions that each exchange two to four F for Cl (half of it from InF₃ alone) and 0.33 eV (35%) for 4 reactions that form gaseous acetylacetonates. In the first two groups its values mostly lie above the enthalpies. On r²SCAN+rVV10's structures the four shares were 4, 8, 50 and 52% in HSE06-D3(BJ); 11, 10, 39 and 46% in rev-vdW-DF2; 43, 42, 41 and 53% in RPBE; 4, 5, 35 and 24% in ωB97M-V.", "Energies are electronic ones, extrapolated to no smearing, with no zero-point, thermal or entropy terms and no spin–orbit coupling. They hold for this slab and coverage, and the slab's size wasn't varied for this case.", "These are differences between minima. No barrier was calculated, nor any decomposition of the ligands, and each gas is the one written molecule, though some would condense or form larger ones.", "A conversion counts from the free reagent and the bare surface, so it includes the binding of all that stays. The merely adsorbed reagent may lie far lower, so a negative value doesn't show that the oxide is etched."], "doubts": ["This is one patch of 1.2 nm² of one glass, whose sites differ from each other and from other patches'."], "values": [{"quantity": "energy of the conversion", "definition": "[the starting surface] + SiCl₄ → [the surface with 1 Si in place of its Hf atom] + HfCl₄", "eV": {"r²SCAN+rVV10": -0.12, "HSE06-D3(BJ)": -0.2, "rev-vdW-DF2": -0.12, "RPBE": -0.45, "ωB97M-V": 0.03}, "agreement": "The 4 methods with dispersion lie on both sides of zero, and span 0.23 eV, or 192% of r²SCAN+rVV10's value. RPBE, without dispersion, has the same sign as r²SCAN+rVV10."}], "states": {"about": "All of these are r²SCAN+rVV10's, unless a key names another method. An atom's number is its place in the cell, and a bonded neighbour is any atom within about 1.3 times the sum of the covalent radii. A slab's gap and edges are those of the whole thin slab at its k-points, surface states and underside included, so they aren't the material's own. Where a molecule has no bound empty level, its LUMO is a state of its box. The dipole is the whole cell's, and is positive where its positive end is on top. Numbers differ from state to state. Positions are those of the reacting atom, its ligands and their bonded neighbours, or of the atoms around a vacancy, with the vacuum along +z.", "each": [{"state": "the starting surface", "formula": "Hf₂₈H₆O₅₉", "bonded_neighbours_Å": {"Hf84": "O68 2.01, O83 2.01, O54 2.02, O81 2.06, O78 2.22"}, "bonds_that_tie_it_to_the_surface_Å": {"Hf84": [2.01, 2.01, 2.02, 2.06, 2.22]}, "bader_charges_e": {"Hf84": 2.67}, "gap_eV": {"r²SCAN+rVV10": 4.29, "HSE06-D3(BJ)": 5.35}, "band_edges_from_the_vacuum_eV": {"r²SCAN+rVV10": {"highest_filled": -7.09, "lowest_empty": -2.8}, "HSE06-D3(BJ)": {"highest_filled": -7.79, "lowest_empty": -2.43}}, "dipole_e_Å": -0.37, "positions_Å": "O54 0.50 6.81 13.90; O68 3.05 8.14 14.26; O78 0.85 4.96 15.83; O81 3.36 5.31 15.56; O83 0.99 8.44 15.93; Hf84 1.97 6.80 15.29"}, {"state": "SiCl₄", "formula": "SiCl₄", "bonded_neighbours_Å": {"Si1": "Cl3 2.02, Cl2 2.02, Cl5 2.02, Cl4 2.02"}, "bader_charges_e": {"Si1": 3.03, "Cl5": -0.76}}, {"state": "the surface with 1 Si in place of its Hf atom", "formula": "Hf₂₇SiH₆O₅₉", "other_starts_relaxed_by_dft_lie_higher_by_eV": [0.12, 0.25], "bonded_neighbours_Å": {"Si93": "O51 1.59, O68 1.64, O83 1.64, O54 1.68"}, "bonds_that_tie_it_to_the_surface_Å": {"Si93": [1.59, 1.64, 1.64, 1.68]}, "bader_charges_e": {"Si93": 3.29}, "gap_eV": {"r²SCAN+rVV10": 4.2, "HSE06-D3(BJ)": 5.34}, "band_edges_from_the_vacuum_eV": {"r²SCAN+rVV10": {"highest_filled": -7.1, "lowest_empty": -2.91}, "HSE06-D3(BJ)": {"highest_filled": -7.85, "lowest_empty": -2.51}}, "dipole_e_Å": -0.54, "positions_Å": "O51 1.71 5.71 15.34; O54 0.37 7.10 13.86; O68 2.91 8.03 14.25; O83 0.98 8.48 15.81; Si93 1.65 7.25 14.94"}, {"state": "HfCl₄", "formula": "HfCl₄", "bonded_neighbours_Å": {"Hf1": "Cl5 2.30, Cl4 2.30, Cl2 2.30, Cl3 2.30"}, "bader_charges_e": {"Hf1": 2.39, "Cl2": -0.6, "Cl3": -0.6, "Cl4": -0.6, "Cl5": -0.6}, "homo_lumo_gap_eV": {"r²SCAN+rVV10": 5.88, "HSE06-D3(BJ)": 6.82}, "positions_Å": "Hf1 7.74 7.34 7.63; Cl2 6.15 6.39 6.27; Cl3 7.35 9.60 7.80; Cl4 7.63 6.39 9.72; Cl5 9.83 6.98 6.74"}]}, "run_times": ["r²SCAN+rVV10 relaxation in our DFT code, with the learned potential PET-MAD choosing the steps, 4 runs (93 atoms): 36 to 89 s each on 16 vCPUs (AMD EPYC).", "r²SCAN+rVV10 single point in our DFT code, with a search for lower electronic states, 4 runs (93 atoms): 109 to 247 s each on 16 vCPUs (AMD EPYC, Intel Xeon).", "search for low forms with the learned potential PET-MAD and D3(BJ), 4 runs (93 to 96 atoms): 1,976 to 4,095 s each on 16 vCPUs (AMD EPYC, Intel Xeon).", "search for low forms with the learned potential PET-MAD and D3(BJ) (93 atoms): 1,671 s on 32 vCPUs (AMD EPYC).", "rev-vdW-DF2 single point in our DFT code, with a search for lower electronic states, 2 runs (93 atoms): 45 to 138 s each on 16 vCPUs (AMD EPYC, Intel Xeon).", "RPBE single point in our DFT code, with a search for lower electronic states, 2 runs (93 atoms): 38 to 56 s each on 16 vCPUs (AMD EPYC).", "HSE06-D3(BJ) single point in our DFT code, with a search for lower electronic states, 2 runs (93 atoms): 17 to 19 s each on one H200.", "ωB97M-V single point in our DFT code, with a search for lower electronic states, 2 runs (93 atoms): 45 to 49 s each on one H200.", "search for a molecule's low forms with the learned potential OrbMol-v2, 2 runs (5 atoms): 9 to 13 s each on 8 vCPUs (AMD EPYC, Intel Xeon).", "r²SCAN+rVV10 relaxation of a molecule in our DFT code, with the learned potential OrbMol-v2 choosing the steps, 2 runs (5 atoms): 17 s each on 16 vCPUs (AMD EPYC).", "r²SCAN+rVV10 single point of a molecule in our DFT code, with a search for lower electronic states, 2 runs (5 atoms): 31 to 41 s each on 8 vCPUs (AMD EPYC).", "rev-vdW-DF2 single point of a molecule in our DFT code, with a search for lower electronic states, 2 runs (5 atoms): 20 to 23 s each on 8 vCPUs (AMD EPYC).", "RPBE single point of a molecule in our DFT code, with a search for lower electronic states, 2 runs (5 atoms): 10 to 12 s each on 8 vCPUs (AMD EPYC).", "HSE06-D3(BJ) single point of a molecule in our DFT code, with a search for lower electronic states (5 atoms): 25 s on 8 vCPUs (AMD EPYC).", "ωB97M-V single point of a molecule in our DFT code, with a search for lower electronic states (5 atoms): 87 s on 8 vCPUs (AMD EPYC).", "HSE06-D3(BJ) single point of a molecule in our DFT code, with a search for lower electronic states (5 atoms): 12 s on one H100.", "ωB97M-V single point of a molecule in our DFT code, with a search for lower electronic states (5 atoms): 16 s on one H200."]}